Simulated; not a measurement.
{"formula": "ZnS", "space_group": "P6_3mc", "property": "point defect", "of": {"defect": "S vacancy", "site": ["S", "2b", "1/3", "2/3", 0.2916]}, "method": {"name": "HSE06 supercell at one k-point, with the atoms relaxed from where r²SCAN left them after a search in PBEsol, and corrected for its size, with r²SCAN's changes of energy in a larger supercell of 192 atoms", "program": "VASP 6.6.1, with our DFT code for the band gap and the permittivities, and pydefect 0.10.1 for the correction", "known_error": "Seven anion vacancies' levels were 0.5 eV from measured ones on average; those tests had no larger supercell and no relaxation in the hybrid."}, "notes": ["An element's sites are numbered in the order in which the structure lists them.", "The remaining notes are on the crystal's structure and ground state.", "The gap in r²SCAN is typically 20 to 30% too narrow, by our tests."], "caution": "Some of these results are doubtful; see the notes after them.", "structure": {"cell": {"a": 3.81, "c": 18.689}, "sites": [["Zn", "2a", 0, 0, 0], ["Zn", "2b", "1/3", "2/3", 0.1668], ["Zn", "2b", "1/3", "2/3", 0.8332], ["S", "2a", 0, 0, 0.1251], ["S", "2b", "1/3", "2/3", 0.2916], ["S", "2b", "1/3", "2/3", 0.9581]], "relaxed_in": "r²SCAN", "starting_structure": "a calculated one from the Materials Project"}, "values": {"host_band_gap_eV": 3.39, "stable_charges": [2, 0, -1, -2], "transition_levels": [{"charges": "+2/0", "above_valence_band_eV": 1.6, "below_conduction_band_eV": 1.79}, {"charges": "0/-1", "above_valence_band_eV": 3.08, "below_conduction_band_eV": 0.31}, {"charges": "-1/-2", "above_valence_band_eV": 3.16, "below_conduction_band_eV": 0.24}]}, "ground_state": {"method": "r²SCAN", "program": "our DFT code", "energy_above_hull_meV_per_atom": 0, "magnetic_order": "none"}, "notes_on_the_results": {"notes": ["Charges from +2 to −2 were calculated, in a supercell of 84 atoms whose images lie 10.1 Å apart. There, at one mean-value k-point, away from Γ, VASP relaxed 39 defect structures with PBEsol, and then, with r²SCAN, the best at each charge that the defect held. A relaxation stops, often at its first step in the second functional, once it is predicted to gain under 4 meV more in the first or 8 meV in the second, and that gain is counted. One that runs out of steps may have up to 50 meV left. The size correction (after Kumagai and Oba) uses a static permittivity of 8.4 to 8.6 by axis. Each of three sites of S had its own search through the charges. The numbers here are for the site S2, on which the defect costs least in r²SCAN, to within 0.1 eV, in mid-gap.", "VASP then relaxed the perfect cell and five of the defect's structures in HSE06, on the same lattice. The perfect cell's atoms moved by up to 0.01 Å, which gained 0.00 eV, and the defect's structures were given the same moves beforehand. The valence-band top is the perfect cell's highest level, moved by r²SCAN's step from its k-point to the true top, and the gap of 3.4 eV is HSE06's by our DFT code.", "With r²SCAN, VASP also relaxed the states that are stable or nearly so in a larger supercell, of 192 atoms whose images lie 15.2 Å apart, and corrected them likewise. That changed their energies by −0.03 eV at +2, −0.02 eV at +1, 0.00 eV at 0, +0.02 eV at −1 and +0.09 eV at −2. HSE06 wasn't run in that cell, and its energies at those charges are given the same changes.", "As the Fermi level rises through the gap, the defect's charge goes from +2 to 0, then −1, then −2. (+2/0) lies 1.60 eV above the valence-band top and 1.79 eV below the conduction-band bottom. It takes more than one electron at once (negative U), and there the charge +1 lies 0.40 eV higher. (0/−1) lies 3.08 eV above the valence-band top and 0.31 eV below the conduction-band bottom. (−1/−2) lies 3.16 eV above the valence-band top and 0.24 eV below the conduction-band bottom.", "Counting from the valence-band top, the study from r²SCAN's energies, in the same gap, has (+2/0) at 1.62 eV; (0/−1) at 2.96 eV; (−1/−2) at 3.00 eV.", "At a charge of +2, its 4 nearest Zn (at first 2.33 Å away) move about 0.6 Å outwards. At a charge of 0, its 4 nearest Zn (at first 2.33 Å away) move by up to 0.4 Å outwards and 0.5 Å inwards. At a charge of −1, with one unpaired electron and 62% of the atoms' spin on four Zn, its 4 nearest Zn (at first 2.33 Å away) move about 0.45 Å inwards. At a charge of −2, its 4 nearest Zn (at first 2.33 Å away) move about 0.45 Å inwards.", "The defect's own relaxation in HSE06 gained 0.02 eV at +2, 0.02 eV at +1, 0.02 eV at 0, 0.02 eV at −1 and 0.02 eV at −2.", "The following capture's numbers are only for information, and aren't settled, since one of its two states isn't counted as stable. At a charge of +1 the defect can capture a hole from the valence-band top, which frees 2.00 eV. The atoms then move, by 7.5 amu^½ Å in mass-weighted distance, and give 1.19 eV to phonons, so the emission peaks at 0.81 eV. Of that relaxation, 0.13 eV is the correction for the cell's size, mostly for the ions' polarisation beyond it. The motion and its forces are only those within the cell. By the forces that set off that motion, the phonons' mean energy is 18 meV, and so the Huang–Rhys factor is 65. That makes the band 0.35 eV wide at half its height in the cold, and 0.60 eV at 300 K. The two states' parabolas cross 0.14 eV up, which is the classical barrier to capture without light. Any error in HSE06's gap passes into these energies. This capture is at the level (+2/+1), 2.00 eV above the valence-band top and 1.39 eV below the conduction-band bottom. That isn't among the levels above, since the state at a charge of +1 misses being stable by 0.40 eV where it comes nearest. In that state, with one unpaired electron and 45% of the atoms' spin on three Zn, its 4 nearest Zn (at first 2.33 Å away) move by up to 0.3 Å outwards.", "That near the conduction-band bottom, and at so high a charge, (−1/−2) may not lie in the gap at all, given the error of the correction for the cell's size.", "The levels on the other sites are only for information, and are from r²SCAN's energies in the first supercell, counted from HSE06's valence-band top. On S1 it costs 0.02 eV less in mid-gap, and has (+2/0) at 1.58 eV; (0/−2) at 2.99 eV. On S3 it costs 0.10 eV more in mid-gap, and has (+2/0) at 1.62 eV; (0/−1) at 2.84 eV; (−1/−2) at 2.95 eV.", "The charge −1 is stable by only 0.04 eV, which is within this method's error, so it may not be stable at all. HSE06 often makes so wide a gap too narrow, by a few tenths of an eV or, in the widest, by over 2 eV, so levels may lie further from one edge or both than is given, and one just inside the true gap may be missed.", "Another form of this crystal is 1 meV per atom lower, so this one may be unstable to a distortion that this supercell can't hold."]}, "run_times": {"this_property": ["Our DFT code, r²SCAN single point (12 atoms, 72 k-points): 22 s on 4 vCPUs (Intel Xeon).", "Our DFT code, HSE06 single point (12 atoms, 72 k-points): 31 s on 16 vCPUs (AMD EPYC).", "Our DFT code, r²SCAN single point with band energies (12 atoms, 128 k-points, bands at 4 k-points): 31 s on 4 vCPUs (Intel Xeon).", "Our DFT code, r²SCAN DFPT Γ-point phonons, permittivity and Born charges with their ground state (12 atoms, 98 k-points, further k-points of its own for the field's response): 44 s on 16 vCPUs (AMD EPYC).", "pydefect, finite-size charge corrections, 52 runs: 2 to 3 s each on 4 vCPUs, summing to 2.1 min.", "Its runs, timed or not, include those on the perfect crystal, and the semilocal search for the defect's structures."]}}